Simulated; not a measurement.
{"case": "B in place of Si at the interface of Er₃Si₅(11-21) on Si(001)", "method": "The results below are calculated by density functional theory, and not measured. Each follows the name of its functional. The learned potential PET-MAD relaxed 276 starting structures. From its lowest and displacements of the best, r²SCAN in our DFT code (PAW, 500 eV, Gaussian smearing of 0.1 eV) relaxed 27 to 0.02 eV/Å on a shifted 3×3 k-mesh, and gave the listed sites' values on 6×6. The slab has a dipole correction. Its two ends are held, at the distance that PET-MAD's relaxation or else the clean cell gave, unless r²SCAN's stress across it was over 0.3 GPa and so reset that. HSE06, also in our DFT code, ran on the whole cell at r²SCAN's structures. Its value is its difference from r²SCAN on 2×2, added to r²SCAN's. Band edges are the bulk crystal's in the same functional, placed in the cell by the potential at its atoms. For the lower density, only each region's lowest site, and any undistorted rival of a distorted one, were relaxed again by r²SCAN in a wider cell, with spin where they had it and values on 2×2. The meshes leave a change of under about 0.03 eV between the densities unresolved. Er is trivalent, with its 4f shell in the core, and PET-MAD was given Y in its place. A site has spin only where a moment is given. Nothing has spin–orbit coupling.", "check_against_measurements": "This method failed its check against measurements: r²SCAN missed 14 segregation and partition energies at silicides and germanides by 0.46 eV (root mean square), against 0.28 eV for guessing zero, though nearly all of those rest on one study each and about half weren't at equilibrium. Its shifts at the lowest site missed 22 measured changes in the effective barrier, mostly at unknown densities of dopant, by 0.26 eV, against 0.29 eV for guessing no change, and had the right sign for only 11 of the 15 that were 0.1 eV or more. No measurement tested the segregation energy from the semiconductor's interior, which site is lowest, the barriers themselves, or any value in HSE06 or at the lower density.", "numerical_checks": "In 24 cases at contacts, r²SCAN single points in VASP came within 0.08 eV of our DFT code's for one segregation energy each and any shift, and a finer k-mesh moved those by up to 0.04 eV. A longer search found no lower site for that energy but for a form of Se in Si that only a dense sheet can take. A slab thinner by a fifth moved four dopants' energies at one contact by up to 0.07 eV from the semiconductor's interior and 0.13 eV from the metal's.", "limits": "This is one ordered interface at 0 K, with one dopant atom in each cell. It has no steps, dislocations, vacancies, clusters or second phases, which can dominate a real sample, and nothing tests whether so much of the dopant would dissolve.", "interface": "Calculated figures here are r²SCAN's, unless another method is named. Er₃Si₅ (AlB₂ type with ordered vacancies, space group P-62m, with a = 6.52 and c = 4.12 Å before straining) is laid with its (11-21) face on Si(001), and its [−1 1 0 0] direction along the semiconductor's [0 1 0]. The semiconductor has r²SCAN's own lattice, and the contact is strained to fit it, by −3.7% along that direction and +3.6% across it. This orientation was picked because it fits a small cell, and needn't be the one in which a real film grows. The Si ends in a plane of 4 Si, with 1 bond between those atoms. The next plane has 2 Si, and the one over it 1 Si. At the interface, 1 Si lies off the contact's own sites, and is counted with it. The bonds from the semiconductor to the contact, up to 1.2 times the sum of the covalent radii, are 5 Si–Si of 2.31 to 2.43 Å and 4 Si–Er of 3.00 to 3.33 Å. The contact lacks 1 Si, whose site 2.0 Å over the boundary is empty. The slab has 29 Å of the semiconductor under 15 Å of the contact. The contact's far face is held on the strained crystal's sites, and is bare. Hydrogen closes every bond of the semiconductor's far face. The learned potential PET-MAD searched over where each crystal ends and how the two lie, with single atoms of Er and Si added or removed, and r²SCAN relaxed 10 of its lowest structures. The lowest of those was taken. Short anneals with that potential then found no lower arrangement of the same atoms, and in r²SCAN another is only 0.18 eV higher. Er has its 4f shell in the core, and in that search the learned potential treated it as yttrium. The search may have missed a lower structure, and kept only abrupt ones, so any mixing or further reaction of the two crystals is left out. The structure wasn't compared with a measured one.", "definitions": "The segregation energy is that of the cell with B on the lowest site found at the interface, less that with it on the lowest found in one side's interior, both in place of Si. It is negative where the dopant prefers the interface, which reaches from about 3.6 Å under the boundary to 3.4 Å over it. The boundary is the height at which Si, below, meets Er₃Si₅. The energies in sites count from that lowest site at the interface. Every cell is neutral and has one dopant, so in an interior too the dopants form a sheet. Its carriers can pass to the other side, 1 to 2 nm away, so that reference isn't a bulk crystal's at a set Fermi level. The shift is the doped cell's barrier for electrons less the clean cell's, from the electrostatic potential at the deep atoms of each side, so that it includes any band bending in the first 1 to 2 nm. The barrier for holes changes by as much the other way. A barrier lies between the Fermi level and a band edge of bulk Si, and is negative where the Fermi level is in that band. B was also tried in place of Er or as an interstitial, with DFT only where the potential put that near the lowest. Sites that replace different atoms are compared at the chemical potentials that the crystals Si and Er₃Si₅ set.", "warnings": ["HSE06 had a coarse k-mesh here, on which other contacts' shifts were up to about 0.1 eV off.", "Some of these results are doubtful; see the notes after them."], "dopant_density_in_1e14_per_cm2": 1.69, "segregation_energy_eV": {"from the interior of Si": {"r2SCAN": -0.7, "HSE06": -0.87}, "from the interior of Er₃Si₅": {"r2SCAN": -0.01, "HSE06": -0.03}}, "electron_barrier_shift_eV": {"r2SCAN": -0.02, "HSE06": -0.02}, "lowest_site_at_the_interface": {"relaxed_in": "r2SCAN", "place": "the third atomic layer of Er₃Si₅", "sort": "in place of Si", "height_over_the_boundary_A": 2.8, "neighbours": "3 Si at 2.05 to 2.10 Å and 5 Er at 2.76 to 3.31 Å", "replaces_atom": 104}, "partition_energy_eV": {"inside Er₃Si₅ less inside Si": {"r2SCAN": -0.7, "HSE06": -0.83}}, "barriers_eV": {"r2SCAN": {"clean": {"for electrons": 0.58, "for holes": 0.2}, "doped": {"for electrons": 0.56, "for holes": 0.22}}, "HSE06": {"clean": {"for electrons": 0.77, "for holes": 0.38}, "doped": {"for electrons": 0.75, "for holes": 0.4}}}, "at_a_lower_density_in_r2SCAN": {"dopant_density_in_1e14_per_cm2": 0.42, "segregation_energy_eV": {"from the interior of Si": -0.54, "from the interior of Er₃Si₅": 0.04}, "electron_barrier_shift_eV": 0.0, "neighbours_at_the_interface": "3 Si at 2.05 to 2.12 Å and 5 Er at 2.76 to 3.22 Å"}, "over_all_sorts_of_site_in_r2SCAN": {"lowest_sort": {"at the interface": "in place of Si", "inside Si": "in place of Si", "inside Er₃Si₅": "as an interstitial"}, "segregation_energy_eV": {"from the interior of Si": -0.7, "from the interior of Er₃Si₅": 0.3}, "electron_barrier_shift_eV": -0.02}, "sites": [{"relaxed_in": "r2SCAN", "place": "the interior of Si", "sort": "in place of Si", "height_over_the_boundary_A": -14.2, "neighbours": "4 Si at 2.09 Å", "replaces_atom": 66, "counts_as_the_interface": false, "energy_eV": {"r2SCAN": 0.7, "HSE06": 0.87}, "raises_the_upper_ends_levels_against_the_lowers_by_eV": {"r2SCAN": -0.25}}, {"relaxed_in": "r2SCAN", "place": "the seventh atomic layer of Si", "sort": "in place of Si", "height_over_the_boundary_A": -8.8, "neighbours": "4 Si at 2.08 to 2.09 Å", "replaces_atom": 70, "counts_as_the_interface": false, "energy_eV": {"r2SCAN": 0.63}, "raises_the_upper_ends_levels_against_the_lowers_by_eV": {"r2SCAN": -0.2}}, {"relaxed_in": "r2SCAN", "place": "the third atomic layer of Si", "sort": "in place of Si", "height_over_the_boundary_A": -3.5, "neighbours": "4 Si at 2.07 to 2.08 Å", "replaces_atom": 91, "counts_as_the_interface": true, "energy_eV": {"r2SCAN": 0.35, "HSE06": 0.42}, "electron_barrier_shift_eV": {"r2SCAN": 0.22, "HSE06": 0.4}}, {"relaxed_in": "r2SCAN", "place": "the first atomic layer of Si", "sort": "in place of Si", "height_over_the_boundary_A": -0.7, "neighbours": "4 Si at 2.05 to 2.11 Å", "replaces_atom": 93, "counts_as_the_interface": true, "energy_eV": {"r2SCAN": 0.19}, "electron_barrier_shift_eV": {"r2SCAN": 0.19}}, {"relaxed_in": "r2SCAN", "place": "the first atomic layer of Er₃Si₅", "sort": "in place of Si", "height_over_the_boundary_A": 0.5, "neighbours": "3 Si at 2.01 to 2.11 Å and 2 Er at 2.53 to 3.09 Å", "replaces_atom": 98, "counts_as_the_interface": true, "energy_eV": {"r2SCAN": 0.2}, "electron_barrier_shift_eV": {"r2SCAN": 0.0}}, {"relaxed_in": "r2SCAN", "place": "the second atomic layer of Er₃Si₅", "sort": "in place of Si", "height_over_the_boundary_A": 1.7, "neighbours": "3 Si at 2.02 to 2.09 Å and 3 Er at 2.71 to 3.08 Å", "replaces_atom": 94, "counts_as_the_interface": true, "energy_eV": {"r2SCAN": 0.14, "HSE06": 0.14}, "electron_barrier_shift_eV": {"r2SCAN": -0.02, "HSE06": -0.04}}, {"relaxed_in": "r2SCAN", "place": "the interface", "sort": "as an interstitial", "height_over_the_boundary_A": 2.7, "neighbours": "3 Si at 1.96 to 2.12 Å and 4 Er at 2.73 to 3.01 Å", "counts_as_the_interface": true, "energy_eV": {"r2SCAN": 0.08}, "electron_barrier_shift_eV": {"r2SCAN": -0.1}}, {"relaxed_in": "r2SCAN", "place": "the third atomic layer of Er₃Si₅", "sort": "in place of Si", "height_over_the_boundary_A": 2.8, "neighbours": "3 Si at 2.05 to 2.10 Å and 5 Er at 2.76 to 3.31 Å", "replaces_atom": 104, "counts_as_the_interface": true, "energy_eV": {"r2SCAN": 0.0, "HSE06": 0.0}, "electron_barrier_shift_eV": {"r2SCAN": -0.02, "HSE06": -0.02}}, {"relaxed_in": "r2SCAN", "place": "the interior of Er₃Si₅", "sort": "as an interstitial", "height_over_the_boundary_A": 7.0, "neighbours": "3 Si at 2.03 to 2.06 Å and 6 Er at 2.85 to 3.02 Å", "largest_move_of_another_atom_A": 1.2, "counts_as_the_interface": false, "energy_eV": {"r2SCAN": -0.3}}, {"relaxed_in": "r2SCAN", "place": "the interior of Er₃Si₅", "sort": "in place of Si", "height_over_the_boundary_A": 7.8, "neighbours": "3 Si at 2.11 to 2.14 Å and 6 Er at 2.86 to 3.04 Å", "replaces_atom": 120, "counts_as_the_interface": false, "energy_eV": {"r2SCAN": 0.01, "HSE06": 0.03}}, {"relaxed_in": "r2SCAN", "place": "the interior of Er₃Si₅", "sort": "as an interstitial", "height_over_the_boundary_A": 10.3, "neighbours": "3 Si at 2.02 to 2.03 Å and 6 Er at 2.94 to 3.08 Å", "largest_move_of_another_atom_A": 0.8, "counts_as_the_interface": false, "energy_eV": {"r2SCAN": -0.18}}, {"relaxed_in": "r2SCAN", "place": "the interior of Er₃Si₅", "sort": "in place of Si", "height_over_the_boundary_A": 10.3, "neighbours": "3 Si at 2.10 to 2.16 Å and 6 Er at 2.87 to 3.05 Å", "replaces_atom": 129, "counts_as_the_interface": false, "energy_eV": {"r2SCAN": 0.03}}], "change_in_an_electrons_potential_energy": {"about": "In r²SCAN, with the dopant on that lowest site: the median over the other atoms in slices of 4 Å, against the deep atoms of Si.", "height_over_the_boundary_A": [-29, -26, -22, -18, -14, -10, -6, -2, 2, 6, 10, 14], "eV": [0.0, 0.0, 0.0, 0.0, 0.0, 0.0, 0.0, 0.0, 0.04, 0.0, 0.02, 0.01]}, "structures": {"about": "Cartesian positions in Å, both relaxed in r²SCAN. The doped one has the lowest site at the interface, and began from PET-MAD's relaxed structure. Atoms count from 1.", "cell": [[7.6993, 0.0, 0.0], [0.0, 7.6993, 0.0], [0.0, 0.0, 58.9271]], "boundary_z": 36.98, "held_atoms": [1, 2, 9, 10, 17, 18, 25, 26, 33, 34, 35, 36, 37, 38, 39, 40, 138, 139, 140, 141, 142, 143, 144, 145], "clean": ["Si 1.615 5.769 7.873", "Si 1.963 7.694 9.159", "Si 3.884 3.845 10.519", "Si 3.847 5.770 11.878", "Si 5.772 1.921 13.239", "Si 5.775 3.846 14.600", "Si 0.000 7.695 15.962", "Si 7.700 1.922 17.323", "Si 1.615 1.920 7.874", "Si 1.963 3.845 9.159", "Si 3.884 7.695 10.518", "Si 3.847 1.920 11.879", "Si 5.772 5.770 13.239", "Si 5.775 7.695 14.600", "Si 0.000 3.846 15.962", "Si 7.700 5.770 17.324", "Si 5.465 5.769 7.873", "Si 5.813 7.694 9.159", "Si 0.034 3.845 10.518", "Si 7.697 5.770 11.878", "Si 1.922 1.921 13.239", "Si 1.925 3.846 14.600", "Si 3.850 7.695 15.961", "Si 3.850 1.921 17.321", "Si 5.465 1.920 7.873", "Si 5.813 3.845 9.159", "Si 0.034 7.695 10.518", "Si 7.697 1.920 11.878", "Si 1.922 5.770 13.239", "Si 1.925 7.695 14.600", "Si 3.850 3.846 15.961", "Si 3.849 5.771 17.322", "H 0.142 5.769 7.671", "H 2.182 5.769 6.500", "H 2.180 1.920 6.500", "H 0.142 1.920 7.673", "H 3.991 5.769 7.671", "H 6.031 5.769 6.500", "H 3.992 1.920 7.669", "H 6.032 1.920 6.500", "Si 1.926 5.771 18.685", "Si 1.926 7.697 20.045", "Si 3.851 3.846 21.412", "Si 3.851 5.774 22.771", "Si 5.779 1.920 24.134", "Si 5.778 3.849 25.491", "Si 0.004 7.696 26.875", "Si 0.005 1.936 28.227", "Si 1.942 5.762 29.595", "Si 1.930 0.005 30.935", "Si 3.871 3.848 32.411", "Si 1.926 1.922 18.684", "Si 1.927 3.846 20.047", "Si 3.851 7.697 21.408", "Si 3.851 1.920 22.774", "Si 5.780 5.773 24.130", "Si 5.784 7.694 25.497", "Si 0.003 3.852 26.855", "Si 0.005 5.763 28.237", "Si 1.948 1.926 29.573", "Si 1.977 3.831 30.963", "Si 3.859 0.021 32.294", "Si 5.774 5.771 18.684", "Si 5.774 7.697 20.044", "Si 7.699 3.846 21.405", "Si 7.699 5.772 22.763", "Si 1.921 1.921 24.130", "Si 1.921 3.850 25.484", "Si 3.849 7.692 26.841", "Si 3.848 1.921 28.188", "Si 5.757 5.768 29.574", "Si 5.757 0.011 30.903", "Si 0.003 3.819 32.230", "Si 5.774 1.922 18.683", "Si 5.773 3.846 20.046", "Si 7.699 7.697 21.404", "Si 7.699 1.921 22.766", "Si 1.921 5.775 24.126", "Si 1.918 7.696 25.493", "Si 3.846 3.850 26.839", "Si 3.845 5.770 28.204", "Si 5.756 1.938 29.559", "Si 5.740 3.846 30.945", "Si 7.675 0.009 32.251", "Si 3.876 5.853 33.714", "Si 5.837 1.866 35.117", "Si 5.760 3.864 36.368", "Si 3.871 1.869 33.757", "Si 5.871 5.785 35.003", "Si 6.613 7.634 36.326", "Si 0.004 5.749 33.540", "Si 1.863 1.847 35.014", "Si 1.833 3.895 36.179", "Si 5.948 6.898 38.513", "Si 7.677 1.924 33.620", "Si 1.863 5.878 34.959", "Si 1.401 7.690 36.438", "Si 3.659 4.083 37.575", "Er 5.676 3.975 39.400", "Er 3.044 6.722 39.163", "Er 0.394 1.217 38.985", "Si 0.079 3.909 37.706", "Si 3.244 2.158 38.978", "Si 5.222 1.135 39.633", "Si 0.239 5.863 39.315", "Er 3.417 1.698 41.843", "Er 0.677 4.452 41.851", "Er 5.841 6.790 41.637", "Si 6.653 1.963 41.486", "Si 0.972 7.603 41.480", "Si 3.501 4.554 41.106", "Si 2.927 6.532 42.212", "Si 5.469 3.890 42.260", "Er 1.055 7.014 44.403", "Er 6.006 2.046 44.413", "Er 3.428 4.463 44.232", "Si 4.252 7.311 44.085", "Si 6.288 5.265 44.103", "Si 1.043 2.055 43.442", "Si 0.550 4.080 44.739", "Si 3.055 1.566 44.741", "Er 6.353 4.620 46.962", "Er 3.604 7.373 46.951", "Er 1.033 2.058 46.776", "Si 1.843 4.913 46.637", "Si 3.888 2.868 46.625", "Si 6.413 7.422 46.098", "Si 5.851 1.713 47.321", "Si 0.705 6.878 47.324", "Er 3.966 2.242 49.485", "Er 1.215 4.995 49.491", "Er 6.364 7.386 49.315", "Si 7.196 2.516 49.227", "Si 1.490 0.526 49.229", "Si 4.027 5.053 48.665", "Si 3.459 7.031 49.893", "Si 6.005 4.482 49.894", "Er 1.565 7.548 52.061", "Er 6.525 2.588 52.061", "Er 3.952 4.975 51.882", "Si 4.786 0.121 51.748", "Si 6.797 5.809 51.748", "Si 1.627 2.650 51.205", "Si 1.063 4.636 52.427", "Si 3.613 2.085 52.427"], "doped": ["Si 1.615 5.769 7.929", "Si 1.963 7.694 9.215", "Si 3.884 3.849 10.576", "Si 3.849 5.775 11.938", "Si 5.774 1.928 13.300", "Si 5.778 3.854 14.663", "Si 0.004 7.707 16.027", "Si 7.704 1.934 17.390", "Si 1.615 1.920 7.930", "Si 1.963 3.845 9.215", "Si 3.884 7.698 10.576", "Si 3.849 1.925 11.938", "Si 5.774 5.778 13.300", "Si 5.778 7.703 14.663", "Si 0.004 3.857 16.026", "Si 7.704 5.782 17.390", "Si 5.465 5.769 7.929", "Si 5.813 7.694 9.215", "Si 0.034 3.849 10.576", "Si 7.698 5.775 11.938", "Si 1.924 1.928 13.300", "Si 1.928 3.854 14.663", "Si 3.853 7.707 16.026", "Si 3.854 1.933 17.388", "Si 5.465 1.920 7.929", "Si 5.813 3.845 9.215", "Si 0.034 7.698 10.576", "Si 7.698 1.925 11.938", "Si 1.924 5.778 13.300", "Si 1.928 7.703 14.663", "Si 3.853 3.857 16.025", "Si 3.854 5.783 17.388", "H 0.142 5.769 7.727", "H 2.182 5.769 6.556", "H 2.180 1.920 6.556", "H 0.142 1.920 7.729", "H 3.991 5.769 7.727", "H 6.031 5.769 6.556", "H 3.992 1.920 7.725", "H 6.032 1.920 6.556", "Si 1.931 5.786 18.753", "Si 1.932 7.712 20.115", "Si 3.857 3.865 21.483", "Si 3.858 5.794 22.845", "Si 5.787 1.943 24.207", "Si 5.787 3.871 25.566", "Si 0.012 7.724 26.954", "Si 0.014 1.964 28.310", "Si 1.955 5.794 29.669", "Si 1.946 0.034 31.014", "Si 3.877 3.889 32.497", "Si 1.931 1.937 18.752", "Si 1.933 3.862 20.117", "Si 3.857 7.716 21.479", "Si 3.858 1.940 22.846", "Si 5.787 5.796 24.205", "Si 5.792 7.719 25.573", "Si 0.011 3.877 26.934", "Si 0.014 5.791 28.315", "Si 1.957 1.960 29.658", "Si 1.984 3.872 31.046", "Si 3.869 0.056 32.383", "Si 5.778 5.786 18.752", "Si 5.779 7.712 20.114", "Si 7.705 3.865 21.476", "Si 7.706 5.792 22.837", "Si 1.928 1.944 24.204", "Si 1.929 3.872 25.561", "Si 3.858 7.720 26.919", "Si 3.858 1.948 28.273", "Si 5.764 5.795 29.652", "Si 5.769 0.033 30.990", "Si 0.010 3.860 32.315", "Si 5.778 1.937 18.752", "Si 5.779 3.862 20.116", "Si 7.705 7.715 21.475", "Si 7.706 1.941 22.838", "Si 1.928 5.797 24.202", "Si 1.926 7.720 25.570", "Si 3.856 3.873 26.917", "Si 3.855 5.796 28.278", "Si 5.767 1.964 29.647", "Si 5.747 3.878 31.029", "Si 7.694 0.025 32.332", "Si 3.888 5.892 33.810", "Si 5.861 1.917 35.172", "Si 5.796 3.907 36.431", "Si 3.878 1.911 33.841", "Si 5.876 5.850 35.113", "Si 6.586 7.715 36.437", "Si 0.013 5.779 33.649", "Si 1.860 1.862 35.088", "Si 1.845 3.894 36.278", "Si 5.789 7.246 38.658", "Si 7.691 1.950 33.678", "Si 1.881 5.891 35.066", "Si 1.375 7.712 36.511", "Si 3.696 3.901 37.645", "Er 5.660 3.914 39.446", "Er 2.984 6.675 39.154", "Er 0.391 1.256 39.021", "Si 0.099 3.981 37.813", "Si 3.655 1.796 38.859", "B 5.348 1.189 39.840", "Si 0.107 5.970 39.364", "Er 3.454 1.657 41.796", "Er 0.625 4.432 41.845", "Er 5.795 6.782 41.578", "Si 6.529 1.931 41.412", "Si 0.924 7.685 41.543", "Si 3.456 4.524 41.104", "Si 2.881 6.515 42.187", "Si 5.425 3.871 42.268", "Er 1.034 6.984 44.408", "Er 6.006 2.021 44.396", "Er 3.394 4.429 44.226", "Si 4.237 7.274 44.056", "Si 6.264 5.239 44.079", "Si 1.072 2.037 43.439", "Si 0.531 4.059 44.732", "Si 3.059 1.532 44.723", "Er 6.345 4.606 46.950", "Er 3.599 7.357 46.943", "Er 1.027 2.039 46.757", "Si 1.822 4.898 46.627", "Si 3.879 2.841 46.612", "Si 6.408 7.411 46.109", "Si 5.845 1.705 47.316", "Si 0.700 6.865 47.327", "Er 3.958 2.235 49.482", "Er 1.214 4.983 49.488", "Er 6.358 7.375 49.309", "Si 7.200 2.504 49.222", "Si 1.486 0.521 49.222", "Si 4.029 5.047 48.674", "Si 3.456 7.027 49.894", "Si 6.008 4.473 49.895", "Er 1.565 7.548 52.061", "Er 6.525 2.588 52.061", "Er 3.952 4.975 51.882", "Si 4.786 0.121 51.748", "Si 6.797 5.809 51.748", "Si 1.627 2.650 51.205", "Si 1.063 4.636 52.427", "Si 3.613 2.085 52.427"]}, "notes_on_the_results": {"warnings": ["On some of the other sites r²SCAN's Fermi level reaches a band edge, which limits their shifts.", "In r²SCAN the segregation energy from Si changes by +0.16 eV at the lower density, so the main value isn't a lone dopant's.", "Inside Er₃Si₅, r²SCAN puts B 0.31 eV lower as an interstitial, so the main value from there isn't counted from its lowest site.", "In r²SCAN B lies lower inside Er₃Si₅ than on any site that was found at the interface."]}, "run_times": ["r²SCAN relaxation in our DFT code, 31 runs (145 to 146 atoms): 108 to 322 s each on 16 vCPUs (AMD EPYC, Intel Xeon).", "search of the dopant's sites with the learned potential PET-MAD (145 atoms): 667 s on 16 vCPUs (AMD EPYC).", "r²SCAN single point in our DFT code, 23 runs (2 to 146 atoms): 3 to 412 s each on 16 vCPUs (AMD EPYC).", "HSE06 single point in our DFT code, 6 runs (145 atoms): 2,334 to 5,384 s each on 60 vCPUs (Intel Xeon).", "r²SCAN relaxation in our DFT code, 4 runs (580 atoms): 565 to 870 s each on 60 vCPUs (AMD EPYC, Intel Xeon).", "r²SCAN single point in our DFT code, 3 runs (580 atoms): 306 to 663 s each on 32 vCPUs (AMD EPYC).", "run in our DFT code that needed a larger machine (580 atoms): 861 s on 32 vCPUs (AMD EPYC).", "r²SCAN single point in our DFT code (580 atoms): 564 s on 60 vCPUs (Intel Xeon).", "run in our DFT code that needed a larger machine (580 atoms): 747 s on 60 vCPUs (Intel Xeon).", "r²SCAN band edges of a bulk crystal in our DFT code, 2 runs (2 atoms): 5 s each on 16 vCPUs (AMD EPYC).", "HSE06 band edges of a bulk crystal in our DFT code (2 atoms): 7 s on 16 vCPUs (AMD EPYC)."]}